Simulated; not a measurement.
{"formula": "BaMg5Au3", "space_group": "Cmcm", "property": "orbital make-up of the electronic states", "method": {"name": "r²SCAN, with Löwdin's projections of the states", "program": "our DFT code", "known_error": "In our tests on 61 crystals, our DFT code and VASP agreed within 0.05 eV on a centre and 1 point on a share nine times in ten, but another choice of orbitals often changes a share by 10 to 60% of itself, and typically moves a centre by 0.1 eV, or by 0.3 for an early metal's d and 0.7 for a metal's p."}, "notes": ["Our DFT code projects the states on free atoms' orbitals, made orthogonal by Löwdin's method, and our own script averages over energy, so counts and shares are approximate.", "A shell's centre is the mean energy of the middle 80% of its filled states, over all its element's atoms, and its marks are the means around their 10% and 90% points. Its count includes its share of the bonds, so a formally empty shell has one too.", "Energies are from the Fermi level, and states are counted down to −12 eV, or −17 for Ba 5p. A shell may have gaps between its marks, so its centre is a mean and needn't be a level. Weight in a distant band can pull a mark far out, and the centre too.", "Densities of states are of both spins, and are converged to about 5%, except beside narrow peaks and in dips. Those at the Fermi level are averaged over about 0.1 eV, so beside a steep edge they take in its tail.", "The empty d shell of Ba is projected on for the shares, and not for the counts.", "The d shell of Ba is wide enough to take in part of the neighbours' states, so its weight at the Fermi level can be too high.", "These states are calculated without spin–orbit coupling, which would split Au 5d and Ba 5p."], "caution": "Some of these results are doubtful; see the notes after them.", "structure": {"cell": {"a": 4.364, "b": 14.361, "c": 13.602}, "sites": [["Ba", "4c", 0, 0.1646, 0.25], ["Mg", "4a", 0, 0, 0], ["Mg", "8f", 0, 0.1986, 0.5596], ["Mg", "8f", 0, 0.4417, 0.1442], ["Au", "4c", 0, 0.8778, 0.25], ["Au", "8f", 0, 0.3853, 0.547]], "relaxed_in": "r²SCAN", "starting_structure": "a calculated one from the Alexandria database"}, "values": {"filled_shells": {"Ba 5p": {"electrons_per_atom": 6.0, "centre_eV": -14.03, "lower_mark_eV": -14.1, "upper_mark_eV": -13.9}, "Au 5d": {"electrons_per_atom": 9.8, "centre_eV": -4.98, "lower_mark_eV": -5.5, "upper_mark_eV": -4.5}}, "states_at_the_fermi_level_per_eV_per_atom": 0.53, "mean_states_per_eV_per_atom_in_ranges_from_the_fermi_level": {"−1.5 to 0 eV": 0.35, "−0.3 to 0 eV": 0.46, "0 to 0.3 eV": 0.49, "0 to 1.5 eV": 0.43}, "shares_at_the_fermi_level_percent": {"Ba 5d": 24, "Au 5d": 3, "the rest": 73}, "states_at_the_fermi_level_per_eV_per_atom_of_its_element": {"Ba 5d": 1.12, "Au 5d": 0.048}}, "ground_state": {"method": "r²SCAN", "program": "our DFT code", "energy_above_hull_meV_per_atom": 21, "magnetic_order": "none"}, "notes_on_the_results": {"notes": ["Within 1.5 eV of the Fermi level the density of states, per eV and atom and averaged over about 0.1 eV, is highest (0.53) at the Fermi level. Within 1.5 eV of the Fermi level it is lowest (0.22) at −1.35 eV.", "The rest of the states lies in shells that aren't named, such as most elements' outer s, or in no orbital, as between the atoms. At the Fermi level it is so large that the named shells are a poor description. Most metals' empty p shells aren't projected on, so their neighbours' counts and shares take in part of that weight."]}, "run_times": {"this_property": ["Our DFT code, r²SCAN single point with density of states, 2 runs (18 atoms, 243 k-points, 1,280-point k-mesh for the density of states): 88 to 90 s each on 16 vCPUs (AMD EPYC).", "Of these, the runs added for the analysis of the shells (methods run: r²SCAN) used 24 vCPU-minutes.", "Of these, the runs added for the analysis of the Fermi level (methods run: r²SCAN) used 23 vCPU-minutes.", "A calculation may also rest on runs that weren't added for it."]}}